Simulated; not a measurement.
{"formula": "Bi3SbSe6", "space_group": "P2_1/m", "property": "effective masses", "method": {"name": "r²SCAN+rVV10 without spin–orbit coupling or phonons, as the bare bands' conductivity masses, averaged over each edge's carriers at 300 K", "program": "The DFT code and BoltzTraP2 26.3.1", "known_error": "Without spin–orbit coupling, masses in compounds of Tl, Pb, Bi, Po or At can be far off, and in our tests on two lead chalcogenides were about four times the measured ones or more."}, "notes": ["The layers lie in the bc plane.", "By the lengths of its bonds it only just counts as layered, so the mass within its layers needn't be that of separate sheets.", "A carrier's mass is the harmonic mean over directions.", "The distance to the next band is the least at one k-point, among the states within 0.1 eV of the edge.", "Spin–orbit coupling on its heavy atoms can change the masses markedly.", "Coordinates of k are in the reciprocal axes of the conventional cell.", "The remaining notes are on the crystal's structure and ground state.", "The ground state's band edges weren't searched for again with spin–orbit coupling, so its gap with that may be too wide. The ground state's two gaps alone don't show whether spin–orbit coupling has inverted the bands.", "Without spin–orbit coupling, the gap in r²SCAN+rVV10 of a compound of Pb, Bi or Po can be far wider than the real one, as it is in PbTe and Bi₂Te₃.", "With spin–orbit coupling a gap in r²SCAN+rVV10 is usually too narrow, unless the bands are inverted, so it needn't be nearer the real one than the gap without."], "values": {"electron_mass_mₑ": 0.27, "electron_masses_by_direction_mₑ": {"along b": 0.12, "at 8° from [101]": 0.63, "at 9° from [10−1]": 0.96}, "electron_mass_within_layers_mₑ": 0.21, "electron_density_of_states_mass_mₑ": 0.52, "effective_density_of_conduction_states_at_300_K_per_cm3": 9.3e+18, "conduction_bottom_at": "near k = (0.15, 0, 0.01)", "distance_to_the_next_conduction_band_eV": 0.28, "hole_mass_mₑ": 1.1, "hole_masses_by_direction_mₑ": {"along b": 0.73, "along a": 0.96, "normal to the ab plane": 4.6}, "hole_mass_within_layers_mₑ": 1.2, "hole_density_of_states_mass_mₑ": 2.3, "effective_density_of_valence_states_at_300_K_per_cm3": 8.5e+19, "valence_top_at": "near k = (0.48, 0.17, −0.36)", "distance_to_the_next_valence_band_eV": 0.07}, "structure": {"cell": {"a": 12.197, "b": 4.093, "c": 12.313, "beta": 107.94}, "sites": [["Bi", "2e", 0.0451, 0.25, 0.3364], ["Bi", "2e", 0.4246, 0.25, 0.8526], ["Bi", "2e", 0.6528, 0.25, 0.5692], ["Sb", "2e", 0.8157, 0.25, 0.0231], ["Se", "2e", 0.0349, 0.25, 0.8861], ["Se", "2e", 0.2344, 0.25, 0.2616], ["Se", "2e", 0.3906, 0.25, 0.0688], ["Se", "2e", 0.431, 0.25, 0.608], ["Se", "2e", 0.752, 0.25, 0.2088], ["Se", "2e", 0.8702, 0.25, 0.5069]], "relaxed_in": "r²SCAN+rVV10", "starting_structure": "a calculated one from the Alexandria database"}, "ground_state": {"method": "r²SCAN+rVV10", "program": "dft", "energy_above_hull_meV_per_atom": 24, "magnetic_order": "none"}, "run_times": {"this_property": ["r²SCAN+rVV10 single point with band energies, 7 runs (20 atoms, 48 k-points): from 13 s (bands at 2 k-points) to 59 s (bands at 320 k-points) on 16 vCPUs (AMD EPYC), summing to 4.7 min.", "BoltzTraP2, band interpolation and Boltzmann transport (20 atoms, 6 bands, 671 irreducible k-points): 19 s on 4 vCPUs (AMD EPYC).", "Together these used 76 vCPU-minutes."]}}